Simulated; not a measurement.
{"step": "MoOCl4* + H* → MoOCl3* + HCl*", "face": "tetragonal MoSi₂(110)", "about": "Part of a network of reactions for the thermal atomic layer deposition of MoSi2 on itself. The slab was cut from the crystal at rev-vdW-DF2's lattice (a = 3.215, c = 7.867 Å), and is 6.8 Å thick, with its lowest 50% of atoms held and Mo and Si outermost. In rev-vdW-DF2 its surface energy is 8% above that of the lowest face that was tried, (112), at chemical potentials midway between those of the film's equilibria with its two neighbouring solids. In rev-vdW-DF2's tests of this slab with Cl, CO and an adatom, a finer k-mesh than the energies' moved an energy of adsorption by up to 0.005 eV (0.2%), a wider cell (where the site was the same) by 0.007 eV (0.3%), and more held layers by 0.04 eV (2.1%), where the percentages are of those energies' mean size. The film is taken to be this form of the crystal, though it may grow in another, or be amorphous.", "method": "Plane-wave PAW DFT in our DFT code. rev-vdW-DF2 made the structures and vibrations, from starts that learned potentials proposed, and r²SCAN+rVV10, optB88-vdW and RPBE are single points on those structures. optB88-vdW is close kin to rev-vdW-DF2, so their agreement shows little, and RPBE has no dispersion, so it binds large fragments too weakly. A star marks what is adsorbed. Each fragment is alone in its cell on a clean face, where a film that grows is crowded and rough. Energies are electronic, with no zero-point energy unless they say so. The slab is Mo28Si56, with its lowest 42 atoms held, in a cell of 1.25 nm² by 25 Å, with a dipole correction. Its k-mesh is 2×2 shifted for structures and 3×3 for energies, which are extrapolated from a Gaussian smearing of 0.2 eV. Each energy had a search for lower electronic states. rev-vdW-DF2's also tested for a magnet, and the other methods have spin only where it found one. Wavenumbers are with the slab held still, so by the reduced mass the stretch of a bond to one of its atoms is too low, by up to about half where that atom is much the lighter. Reactants and products are each at their lowest found, and apart, from runs that aren't among those timed here. For a metal complex that any cycle doses, a whole silane, H2, O2, O3 and N2O, that is only among the forms in which it lands from the gas. Atoms count as bonded within 1.22 times the sum of their covalent radii plus 0.1 Å, and hollows of different stacking aren't told apart.", "search": "The learned potential PET-MAD began 36 scans and 80 guesses with the bonds half made, and refined the lowest, which it also tried at 24 other places. Another learned potential climbed from 32 copies of the lowest tops. DFT tried 1 of the lowest paths, and a lower one may exist. Moves between sites and conformers are taken to be faster than the step. One calculator jumped between all these structures, which is the likely cause of any warning on its trajectory's energy.", "known_errors": ["Against 15 barriers of small molecules on Ru, Rh, Ir and NiAl, derived from measurements (three are those of functionals that match molecular beams, one of them RPBE), the mean absolute error was 0.41 eV (46% of the mean size) in rev-vdW-DF2, 0.50 (55%) in r²SCAN+rVV10, 0.35 (39%) in optB88-vdW and 0.16 (18%) in RPBE. On average rev-vdW-DF2 put the 7 from the gas 0.56 eV (77%) too low, the 5 splittings on the surface 0.29 eV (31%) too low and the 3 recombinations 0.28 eV (22%) too high. In rev-vdW-DF2, 29 differences between them of over 0.2 eV (0.87 on average) were 58% off, and 86% had the right sign. So rev-vdW-DF2 missed our pass mark (0.2 eV and 25%, with differences under 50% off and 85% right in sign). RPBE met it. Trends between faces are barely tested. No measured case had a halogen, a precursor or a large ligand, or was on Mo or a silicide.", "In all 26 whole reactions that were checked against tabulated enthalpies (of metal halides, carbonyls and RuO₄), all four methods put the way from the gaseous precursor to the film too far uphill, by a mean 1.6 to 1.9 eV a molecule (47% to 57% of the mean size). Their spread doesn't show this error, and how it's shared among the steps is unknown.", "A random 162 steps were searched again on PET-MAD alone, about three times as hard and from another seed. In rev-vdW-DF2 its top was over 0.1 eV lower (about 14% of a typical barrier) in 24, and that much higher in 11. Only 10 of the lower ones were converged saddles that lead to the products, and those were at most 0.5 eV lower.", "As a test of the program alone, VASP made r²SCAN+rVV10 single points on the same structures for 1099 steps of smaller fragments without spin. Its barriers differed from our DFT code's by a mean 0.004 eV (0.6% of their mean size), and by at most 0.03."], "outcome": "The top is a saddle that was converged on DFT's forces, with a negative curvature along its mode. DFT relaxations from its two sides gave the structures before and after it. Those could stop at 0.05 eV/Å, so either may be a shelf and no true minimum.", "top_above_the_reactants_eV": {"rev-vdW-DF2": 1.29, "r²SCAN+rVV10": 1.33, "optB88-vdW": 1.35, "RPBE": 1.12, "range": "0.23 eV, 18% of their mean size (0.06 eV without RPBE)"}, "reaction_energy_eV": {"rev-vdW-DF2": 0.42, "r²SCAN+rVV10": 0.38, "optB88-vdW": 0.47, "RPBE": 0.39, "range": "0.09 eV, 22% of their mean size (0.09 eV without RPBE)", "signs": "agree"}, "rates": {"about": "By transition-state theory, at kT/h over the highest in free energy of the top and the two sides, with no tunnelling, diffusion or count of equivalent paths. Where two fragments meet, a constant is per site, and is to be multiplied by both coverages. The adsorbate's atoms vibrate harmonically on a rigid slab, with imaginary modes and those under 50 cm⁻¹ raised to that, which understates the entropy of what is loosely bound.", "°C": [200, 300, 400], "forward": {"rev-vdW-DF2_zero_point_change_to_the_top_eV": -0.05, "rev-vdW-DF2_prefactor_over_the_top_at_300_°C_per_s": "1.6e+13", "log10_rate_constant_per_s": {"rev-vdW-DF2": [0.0, 2.3, 4.0], "r²SCAN+rVV10": [-0.5, 2.0, 3.7], "optB88-vdW": [-0.7, 1.7, 3.5], "RPBE": [1.7, 3.7, 5.2], "range": [2.4, 2.0, 1.7], "range_without_RPBE": [0.7, 0.6, 0.5]}}, "backward": {"rev-vdW-DF2_zero_point_change_to_the_top_eV": -0.1, "rev-vdW-DF2_prefactor_over_the_top_at_300_°C_per_s": "4.8e+12", "log10_rate_constant_per_s": {"rev-vdW-DF2": [4.4, 5.9, 6.9], "r²SCAN+rVV10": [3.6, 5.2, 6.3], "optB88-vdW": [4.3, 5.8, 6.9], "RPBE": [5.9, 7.1, 8.0], "range": [2.3, 1.9, 1.7], "range_without_RPBE": [0.8, 0.7, 0.6]}}}, "in_rev-vdW-DF2": {"apart": {"MoOCl4*": "Mo to 2 Mo and 2 Si; Cl to 1 Mo; Cl to 1 Mo and 1 Si (×2); O to 1 Mo", "H*": "H to 1 Mo", "MoOCl3*": "Mo to 2 Mo and 2 Si; Cl to 1 Mo (×3); O to 1 Mo", "HCl*": "Cl to 1 Mo"}, "along_the_path": {"before": {"eV_against_the_top_on_the_structures_mesh": -0.97, "parting_Mo1–Cl2_Å": 2.55, "forming_Cl2–H7_Å": 2.99, "bonded": "Mo to 2 Mo and 2 Si; Cl to 1 Mo and 1 Si (×2); Cl to 1 Mo; O to 1 Mo; H to 1 Mo and 1 Si"}, "top": {"eV_against_the_top_on_the_structures_mesh": 0.0, "parting_Mo1–Cl2_Å": 4.45, "forming_Cl2–H7_Å": 1.5, "bonded": "Mo to 2 Mo and 2 Si; Cl to 1 Mo (×3); O to 1 Mo; H to 1 Mo"}, "after": {"eV_against_the_top_on_the_structures_mesh": -0.16, "parting_Mo1–Cl2_Å": 4.23, "forming_Cl2–H7_Å": 1.31, "bonded": "Mo to 2 Mo and 2 Si; Cl to 1 Mo (×3); O to 1 Mo"}}, "at_the_top": {"bonds_to_the_slab_Å": {"Mo1–Si(s)": [2.47, 2.59], "Mo1–Mo(s)": [2.91, 3.18], "Cl2–Mo(s)": [2.64], "Cl3–Mo(s)": [2.48], "Cl4–Mo(s)": [2.61], "O6–Mo(s)": [2.05], "H7–Mo(s)": [2.05]}, "own_bonds_Å": {"Mo1–Cl3": 2.45, "Mo1–Cl4": 2.6, "Mo1–Cl5": 2.34, "Mo1–O6": 1.82, "Cl2–H7": 1.5}, "bader_charge_e": -1.33, "bader_charges_e": {"Mo1": 1.39, "Cl2": -0.39, "Cl3": -0.53, "Cl4": -0.52, "Cl5": -0.49, "O6": -0.9, "H7": 0.11}, "work_function_eV": {"clean": 4.45, "with_it": 5.58}, "d_band_centre_of_the_bonded_atoms_when_clean_eV": -0.11, "largest_move_of_a_slab_atom_Å": 0.18, "wavenumbers_cm-1": "413i 62 63 72 85 88 99 130 141 150 172 199 214 239 241 282 343 370 446 683 1158", "structure_Å": "Mo1 0.00 0.00 2.03; Cl2 -1.62 4.11 2.58; Cl3 -2.40 -0.29 2.46; Cl4 0.60 -2.52 2.28; Cl5 0.16 -0.12 4.37; O6 1.41 1.14 1.99; H7 -1.67 5.20 1.56; Si(s) -0.75 1.52 0.07; Si(s) 0.15 -1.17 -0.13; Mo(s) -2.37 -0.60 -0.01; Mo(s) 1.87 0.91 0.00; Mo(s) -1.53 3.93 -0.05; Mo(s) 1.04 -3.55 -0.08"}}, "run_times": ["a search for a fragment's poses with the learned potential PET-MAD (90 atoms): 1,069 s on 16 vCPUs (Intel Xeon).", "a search for a step's saddles with the learned potential PET-MAD (91 atoms): 4,403 s on 16 vCPUs (AMD EPYC).", "rev-vdW-DF2 search for a saddle and its ends in our DFT code, with the learned potential PET-MAD choosing the steps (91 atoms): 510 s on 16 vCPUs (AMD EPYC).", "rev-vdW-DF2 relaxation of a slab in our DFT code (84 atoms): 23 s on 16 vCPUs (AMD EPYC).", "rev-vdW-DF2 single point on a slab in our DFT code, with a search for lower electronic states, 3 runs (84 to 91 atoms): 23 to 692 s each on 16 vCPUs (AMD EPYC, Intel Xeon).", "r²SCAN+rVV10 single point on a slab in our DFT code, with a search for lower electronic states, 2 runs (84 to 91 atoms): 89 to 108 s each on 16 vCPUs (AMD EPYC).", "optB88-vdW single point on a slab in our DFT code, with a search for lower electronic states, 2 runs (84 to 91 atoms): 34 to 110 s each on 16 vCPUs (AMD EPYC, Intel Xeon).", "RPBE single point on a slab in our DFT code, with a search for lower electronic states, 2 runs (84 to 91 atoms): 37 to 136 s each on 16 vCPUs (AMD EPYC, Intel Xeon).", "searches for saddles and their ends with a learned potential, and not DFT (91 atoms): 33 s on one shared H100.", "rev-vdW-DF2 force constants of an adsorbate by finite differences in our DFT code, 2 runs (91 atoms): 698 to 856 s each on 16 vCPUs (Intel Xeon)."]}